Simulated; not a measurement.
{"formula": "Pd2Pt9Ag", "space_group": "P4/mmm", "property": "plasma frequency and Fermi velocity", "method": {"name": "r²SCAN", "program": "The DFT code and BoltzTraP2 26.3.1", "known_error": "In our tests on 28 metals, its plasma frequencies missed the measured ones by 13% in the median and were mostly too high, most of all in the magnets Fe and FeSn, at 1.7 and 2.6 times the measured."}, "notes": ["BoltzTraP2 interpolated the bands from 13311 irreducible k-points. The sums over the Fermi surface are at 300 K, without spin–orbit coupling. The plasma frequency is Drude's, unscreened. All electrons are taken to have one mean free path λ, which isn't calculated. Correlations that make electrons heavier are left out.", "These are the figures of the magnetic order that is given, and can change much with that order."], "caution": "The crystal's structure or ground state is in some doubt; see the notes after the results.", "structure": {"cell": {"a": 3.936, "c": 11.862}, "sites": [["Pd", "2g", 0, 0, 0.3354], ["Pt", "1c", 0.5, 0.5, 0], ["Pt", "2e", 0, 0.5, 0.5], ["Pt", "2h", 0.5, 0.5, 0.3339], ["Pt", "4i", 0, 0.5, 0.1691], ["Ag", "1a", 0, 0, 0]], "relaxed_in": "r²SCAN", "starting_structure": "a calculated one from the Alexandria database"}, "values": {"plasma_frequency_eV": 5.81, "rms_fermi_velocity_1e5_m_per_s": 3.81, "resistivity_times_mean_free_path_1e-16_ohm_m2": 6.67, "lowest_plasma_frequency_eV": 5.49, "highest_plasma_frequency_eV": 5.97, "resistivity_times_mean_free_path_along_best_axis_1e-16_ohm_m2": 6.27, "resistivity_times_mean_free_path_along_worst_axis_1e-16_ohm_m2": 7.66, "spin_polarisation_of_current_percent": 5}, "ground_state": {"method": "r²SCAN", "program": "dft", "energy_above_hull_meV_per_atom": 17, "magnetic_order": "ferromagnetic", "kind_of_order_is_decided_in_this_method": false}, "notes_on_the_results": {"notes": ["The plasma frequency is 5.97 eV in the ab plane and 5.49 along c, with a root mean square of 5.81.", "The resistivity times λ is 6.27 × 10⁻¹⁶ Ω m² in the ab plane and 7.66 along c, with a harmonic mean of 6.67.", "The mean plasma frequency is 4.21 eV for the majority spin and 4.00 eV for the minority spin, which add in squares. In these sums the two spins have 0.57 and 0.79 states per eV and atom, with root-mean-square velocities of 4.28 and 3.44 × 10⁵ m/s. With one relaxation time, the current's spin polarisation is 5%, in favour of the majority spin.", "The remaining notes are on the crystal's structure and ground state.", "The magnetic order is undecided, since the lowest states are too close to rank with confidence. DFT often gives a metal weak moments that the real one lacks, so this one's may not be real.", "The moments vanish in a run with spin–orbit coupling, so the magnetic order that is given may exist only without it."]}, "run_times": {"this_property": ["r²SCAN single point with band energies, 65 runs (12 atoms, 648 k-points, spin-polarised): from 28 s (bands at 126 k-points) to 1.9 min (bands at 320 k-points) on 16 vCPUs, summing to 65 min.", "BoltzTraP2, band interpolation and Boltzmann transport, 5 runs (12 atoms): from 9 s (30 bands, 56 irreducible k-points) to 46 s (31 bands, 1,800 irreducible k-points) on 4 vCPUs (AMD EPYC), summing to 1.7 min.", "BoltzTraP2, band interpolation and Boltzmann transport, 2 runs (12 atoms, 31 bands): 2.5 min (4,800 irreducible k-points) and 18 min (13,311 irreducible k-points) on 32 vCPUs.", "Together these used 28 vCPU-hours."]}}